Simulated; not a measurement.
{"formula": "Sr2MnS2F2", "space_group": "P-4m2", "property": "band gap", "method": {"name": "HSE06, without phonons or spin–orbit coupling", "program": "dft", "known_error": "We have no test on such magnets, and in our tests on 44 magnetic insulators of 3d metals HSE06 missed the measured gap by 0.7 eV on average."}, "notes": ["Whether the gap is direct is judged in the zone of the magnetic cell, which is twice as large as the crystal's primitive cell and folds its bands.", "Excitations within a partly filled d shell can absorb light far below this gap.", "The remaining notes are on the crystal's structure and ground state.", "r²SCAN can choose the wrong magnetic order, or give one to a crystal that really has none."], "structure": {"cell": {"a": 3.922, "c": 8.894}, "sites": [["Sr", "2g", 0, 0.5, 0.3348], ["Mn", "1a", 0, 0, 0], ["S", "2g", 0, 0.5, 0.8374], ["F", "1c", 0.5, 0.5, 0.5], ["F", "1d", 0, 0, 0.5]], "relaxed_in": "r²SCAN", "starting_structure": "a calculated one from the Open Quantum Materials Database"}, "values": {"band_gap_eV": 3.83, "gap_type": "indirect", "least_direct_gap_eV": 3.98}, "ground_state": {"method": "r²SCAN", "program": "dft", "energy_above_hull_meV_per_atom": 22, "band_gap_eV": 2.79, "magnetic_order": "antiferromagnetic"}, "run_times": {"this_property": ["HSE06 single point with band energies (14 atoms, 32 k-points, bands at 3 k-points, spin-polarised): 45 s on 16 vCPUs (AMD EPYC)."]}}